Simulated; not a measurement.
{"formula": "Fe2MoO4", "space_group": "C2/m", "property": "lattice thermal conductivity", "of": {"temperature_K": 300}, "method": {"name": "the phonons' Boltzmann equation with three-phonon, four-phonon and isotope scattering but none by spins, and wave-like tunnelling between branches, on forces from r²SCAN+U", "program": "The DFT code, phono3py 4.13 and FourPhonon 1.3, with our own scripts for the force constants", "known_error": "In our test of r²SCAN near 300 K on 44 crystals that are bonded in three dimensions, it lay typically 13% above single crystals' measured values and 50% above polycrystals', and one in ten was off by a factor of 2. None of those was a metal or a magnet, or held hydrogen."}, "notes": ["The conductivity is a mean over directions, for the perfect lattice as it is at 0 K, whether or not that survives to this temperature.", "The force constants were fitted to the forces in 100 randomly displaced supercells, with Born charges found by perturbation theory with PBEsol+U, on the crystal as relaxed in that, with a U of 3.5 eV on Fe and 4.38 eV on Mo.", "The forces are those of the ferrimagnetic state that was calculated, at 0 K. Heat that the spins carry is left out, and so is their scattering of phonons. That scattering would lower the lattice's part, above all where the spins are disordered. In our test at 300 K, MnF₂, MnO and MnTe, and NiO and Fe₂O₃ with a U, came out at 0.7 to 1.4 times their measured conductivities, but Cr₂O₃ at 3.4 times.", "The strongest bonds set the cubic forces' share, which says little of a loosely held atom.", "The carriers' medians are weighted by the heat that each mode carries, and that of the free path needn't be the product of the other two. These medians follow whichever modes still carry the heat, so more scattering can raise them.", "Branches are counted from the lowest at each wavevector.", "The phonons' mesh has 490 wavevectors, and a listed mode's share of the heat is that of all its equivalent wavevectors together. The modes nearest Γ also stand for the longer waves that the mesh misses, so their shares, and those of the lowest frequencies, depend on the mesh.", "Tunnelling between branches is in the conductivity, and is left out of the shares of the heat and of the medians.", "The crystal is taken as perfectly ordered, and any mixing of its elements on one kind of site, as in a solid solution, would usually lower the conductivity, and greatly if their masses differ widely.", "An element's sites are numbered in the order in which the structure lists them.", "The heat capacity and the diffusivity too are the vibrations' alone.", "Wavevectors q are in the reciprocal axes of the conventional cell.", "The remaining notes are on the crystal's structure and ground state.", "The gap in r²SCAN+U may be too narrow, but a U on Mo or W can also open a gap in a crystal that is really a metal.", "r²SCAN+U can choose the wrong magnetic order, or give one to a crystal that really has none.", "With a U, an order of the d orbitals can distort a crystal far more than it really does."], "caution": "The crystal's structure or ground state is in some doubt; see the notes after the results.", "values": {"conductivity_W_per_m_K": 19, "conductivity_by_axis_W_per_m_K": {"a": 18, "b": 19, "c": 19}, "isotopically_pure_conductivity_W_per_m_K": 19, "conductivity_in_100_nm_grains_W_per_m_K": 9.5, "conductivity_by_axis_within_one_100_nm_grain_W_per_m_K": {"a": 9.3, "b": 9.4, "c": 10}, "frequency_below_which_heat_is_carried_in_100_nm_grains_cm-1": {"50%": 98, "90%": 202}, "percent_of_heat_by_the_lowest_three_branches_in_100_nm_grains": 71, "lattice_thermal_diffusivity_mm2_per_s": 6.5, "isochoric_heat_capacity_MJ_per_m3_K": 2.83, "heat_carriers": {"median_free_path_nm": 92, "median_speed_km_per_s": 3.1, "median_lifetime_ps": 23, "percent_of_heat_capacity_that_carries_half_the_heat": 0.99}, "frequency_below_which_heat_is_carried_cm-1": {"50%": 74, "90%": 153}, "percent_of_heat_by_frequency_cm-1": {"0 to 25": 5, "25 to 50": 18, "50 to 75": 30, "75 to 100": 17, "100 to 125": 13, "125 to 150": 6, "150 to 175": 3, "175 to 200": 2, "200 to 225": 1, "over 225": 4}, "percent_of_heat_by_branch": {"1": 28, "2": 31, "3": 26, "4": 2, "5": 2, "6": 1, "7 to 42": 10}, "modes_that_carry_the_most_heat": [{"branch": 3, "at": "q = (0, 1/7, 0)", "equivalent_wavevectors": 2, "frequency_cm-1": 54, "speed_km_per_s": 6.8, "lifetime_ps": 76, "percent_of_heat": 3.8}, {"branch": 3, "at": "q = (1/5, 0, −1/7)", "equivalent_wavevectors": 2, "frequency_cm-1": 53, "speed_km_per_s": 6.3, "lifetime_ps": 68, "percent_of_heat": 2.9}, {"branch": 3, "at": "q = (1/5, 1/7, 0)", "equivalent_wavevectors": 4, "frequency_cm-1": 74, "speed_km_per_s": 6.6, "lifetime_ps": 35, "percent_of_heat": 2.6}, {"branch": 2, "at": "q = (1/5, 0, 0)", "equivalent_wavevectors": 2, "frequency_cm-1": 25, "speed_km_per_s": 3.2, "lifetime_ps": 240, "percent_of_heat": 2.5}, {"branch": 2, "at": "q = (0, 1/7, 0)", "equivalent_wavevectors": 2, "frequency_cm-1": 26, "speed_km_per_s": 3.3, "lifetime_ps": 190, "percent_of_heat": 2.2}, {"branch": 3, "at": "q = (0, 0, 1/7)", "equivalent_wavevectors": 2, "frequency_cm-1": 64, "speed_km_per_s": 6.5, "lifetime_ps": 50, "percent_of_heat": 2.2}, {"branch": 2, "at": "q = (1/5, 1/7, −1/7)", "equivalent_wavevectors": 4, "frequency_cm-1": 37, "speed_km_per_s": 3.2, "lifetime_ps": 110, "percent_of_heat": 2.0}, {"branch": 1, "at": "q = (1/5, 0, 0)", "equivalent_wavevectors": 2, "frequency_cm-1": 24, "speed_km_per_s": 3.1, "lifetime_ps": 200, "percent_of_heat": 1.9}], "heat_capacity_weighted_anharmonic_linewidth_percent_of_frequency": 1.2, "cubic_forces_at_classical_thermal_displacements_percent_of_harmonic": 18, "four_phonon_percent_of_heat_carrying_phonons_scattering": 3, "tunnelling_percent_of_conductivity": 2}, "structure": {"cell": {"a": 10.593, "b": 6.087, "c": 6.045, "beta": 124.78}, "sites": [["Fe", "4e", 0.25, 0.25, 0], ["Fe", "4i", 0.3687, 0, 0.6228], ["Mo", "2a", 0, 0, 0], ["Mo", "2c", 0, 0, 0.5], ["O", "4i", 0.2423, 0, 0.246], ["O", "4i", 0.2463, 0, 0.7636], ["O", "8j", 0.0004, 0.2471, 0.7531]], "relaxed_in": "r²SCAN+U (U = 2.5 eV on Fe and 2.7 eV on Mo)", "starting_structure": "a calculated one from the Materials Project"}, "ground_state": {"method": "r²SCAN+U", "program": "dft", "energy_above_hull_meV_per_atom": 0, "magnetic_order": "ferrimagnetic", "kind_of_order_is_decided_in_this_method": false}, "notes_on_the_results": {"notes": ["The conductivity would be 3% higher without four-phonon scattering, and 1% higher in the relaxation-time approximation.", "Our own correction for the longest sound waves, which phono3py's mesh samples poorly, gives 15% of the conductivity.", "The grains' walls are taken to scatter every phonon. The conductivity in grains includes 0.38 W/(m K) of tunnelling, which was calculated again with the walls' scattering added to the modes' widths. The values by axis within one grain include tunnelling.", "By the fitted force constants, the lowest optical mode at Γ is 144 cm⁻¹, with 55% of its kinetic energy on Mo (31% on Mo1 and 24% on Mo2), 32% on Fe (19% on Fe2 and 13% on Fe1) and 14% on O; and the lowest mode of the waves that double the cell, at q = (1/2, 1/2, 0), is 85 cm⁻¹, moving the atoms mostly along c, with 51% of its kinetic energy on Mo (26% on Mo1 and 24% on Mo2), 27% on Fe (15% on Fe1 and 12% on Fe2) and 22% on O (13% on O3). A mode can be low because its atoms are heavy, so these shares needn't show which atom is held most loosely.", "A separate calculation of its harmonic spectrum, by frozen waves, found no imaginary mode at its own wavevectors.", "The remaining notes are on the crystal's structure and ground state.", "The crystal's relaxation began in space group Imma with 14 atoms in the primitive cell, and didn't keep that symmetry.", "The magnetic order is undecided, since the runs disagree on how the lowest states rank.", "A U works against bonds between atoms of Mo or W, and favours moments in their place. In this crystal, atoms of Mo or W have moments, and their polyhedra share edges or faces. Not all such neighbours really bond. But if these do, their moments, their couplings and the gap may be false, and a form with shorter bonds may be more stable. An oxide may also seem much more stable than it is: of 36 with such moments, the U lowered the energy above the hull in 28, and by over 100 meV per atom in 11."]}, "run_times": {"this_property": ["Drawing of randomly displaced supercells: 1 s on 4 vCPUs (AMD EPYC).", "r²SCAN+U single point, 104 runs (spin-polarised): from 23 s (42 atoms, 12 k-points) to 2.3 min (70 atoms, 12 k-points) on 16 vCPUs (AMD EPYC), summing to 99 min.", "PBEsol+U single point, 5 runs (14 atoms, spin-polarised): from 7 s (3×3×3 k-mesh, light settings) to 33 s (6×6×6 k-mesh) on 4 vCPUs (AMD EPYC), summing to 73 s.", "PBEsol+U search for the lowest filling of the orbitals, 2 runs (14 atoms, 16 k-points, spin-polarised, light settings): 9 to 43 s each on 4 vCPUs (AMD EPYC).", "PBEsol+U relaxation (14 atoms, 60 k-points, spin-polarised, 7 steps): 14 s on 16 vCPUs (AMD EPYC).", "PBEsol+U single point with band energies, 2 runs (14 atoms, 6×6×6 k-mesh, spin-polarised): 17 s (bands at 135 k-points) and 23 s (bands at 64 k-points) on 16 vCPUs (AMD EPYC).", "PBEsol+U DFPT permittivity and Born charges with their ground state (14 atoms, 5×5×5 k-mesh, further k-points of its own for the field's response, spin-polarised): 2.4 min on 16 vCPUs (AMD EPYC).", "phono3py and FourPhonon, phonon Boltzmann transport with three-phonon scattering and randomly sampled four-phonon processes, after a fit of force constants to given forces (14 atoms, 490 three-phonon q-points): 6.5 min on 16 vCPUs (AMD EPYC).", "Together these used 29 vCPU-hours."]}}